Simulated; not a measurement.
{"material": "ZrSb", "space_group": "P2_13 (198)", "method": "Plane-wave PAW DFT in our DFT code, on a perfect, fully ordered crystal, which may really be disordered, or stable only at another pressure or temperature. The main method, r²SCAN, relaxed it at 0 K within its space group, and searched its primitive cell for a lower electronic or magnetic state. Its Fermi surface is in r²SCAN, PBEsol, LAK (the meta-GGA of Lebeda, Aschebrock and Kümmel), HSE06 and r²SCAN with spin–orbit coupling, all from that structure and any moments, with no further search. Spin–orbit coupling is left out unless it's named. The interpolated bands were cut into sheets at a row of energies, for a thermal mean at 295 K, and Chambers's formula was summed over the electrons' semiclassical orbits on them, without magnetic breakdown. Except in any section on phonons, the scattering isn't calculated. Every state is assumed to have either the same mean free path λ or the same relaxation time, whose size then cancels from the weak-field Hall coefficient. In r²SCAN with spin–orbit coupling the sheets are the program's coarser ones, since the run with the usual ones failed. The Hall tensors for assumed scattering in r²SCAN with spin–orbit coupling, at 295 K, and any bands' parts of them, come instead from further runs, in which our own code summed the weak-field limit of Chambers's formula over the sheets' triangles, with no orbits. Those sheets were cut at the usual accuracy.", "definitions": "The Hall tensor R is that of E = (R B) × J, and is negative for electrons. Its mean is a third of its trace. The Hall density is 1/|eR|, from that mean, and counts the carriers only for a single round pocket. ρλ is the resistivity times an equal path, and its mean is that of the mean conductivity. The Hall mobility is the size of the mean R over the mean resistivity, so in an anisotropic metal it mixes directions. It's left out where the anisotropy is extreme, or puts it above the mobility for every choice of axes. The ballistic conductance is per area of the named plane. x lies along a, y in the plane of a and b, and z at right angles to both.", "tests": "Our tests, as shares of a Hall tensor's largest component (or of 0.5e-10 m³/C, if that is more), for assumed scattering: in the main method, finer meshes and sheets moved about 4,000 metals' tensors at 0 K by a median 0.3%, about one in 100 by over 10%, and the worst by 56%. Our own sum over the triangles stands in for the orbits where the usual sheets failed, where ρλ differs over tenfold between directions, or where the tensors at 0 and 295 K lie very far apart. In PBEsol, VASP with BoltzTraP2 repeated 131 cells of up to 8 atoms within a median 2.5% for equal paths and 5% for equal times, though a tenth were over about 20% off, and the worst 73%. The finer settings moved the mean transverse magnetoresistance at 100 T nm by a median 0.3% of itself and up to 20%, where it's over 0.001%. HSE06's k-mesh is twice as coarse as the others', and neither it nor the phonons' meshes were tested.", "lab_check": "Our Hall coefficients missed their lab check, which was fixed beforehand for equal paths. In 15 nonmagnetic compounds at room temperature, two of them silicides and none an aluminide, the main method's differed from the measured ones by a median 59%, with one sign wrong, and 5 of 14 elements' signs were wrong too. For equal times the compounds' differed by 57%, with no sign wrong. With the phonons' own scattering they differed by 39%, with no sign wrong, in the 14 that gave a value. Most of the measurements are of films or were read off figures, and three doubtful ones were left out. Other studies of three of our worst misses, which we looked for only afterwards, differ from those used by up to tenfold and lie nearer to ours, so these figures may overstate our errors up to twofold.", "series": ["The Sb–Zr system: Hall coefficients"], "doubts": ["Some of these results are doubtful; see the notes after them."], "with_the_phonons'_scattering": "Its phonons weren't calculated, so its stability is unchecked too.", "Hall_coefficient_at_295_K_for_assumed_scattering_1e-10_m3_C": {"r²SCAN": {"equal_mean_free_paths": 0.954, "equal_relaxation_times": -0.478}, "PBEsol": {"equal_mean_free_paths": 0.76, "equal_relaxation_times": -0.568}, "LAK": {"equal_mean_free_paths": 0.965, "equal_relaxation_times": -0.561}, "HSE06": {"equal_mean_free_paths": 1.12, "equal_relaxation_times": -0.361}, "r²SCAN with spin–orbit coupling": {"equal_mean_free_paths": 0.789, "equal_relaxation_times": -0.985}}, "its_mean_for_equal_paths": {"sign": "All 5 methods with a value have it positive, though they share that assumption.", "range_across_methods_1e-10_m3_C": 0.36, "as_percent_of_their_mean_size": 39.0, "equal_times_give_the_opposite_sign_in": ["r²SCAN", "PBEsol", "LAK", "HSE06", "r²SCAN with spin–orbit coupling"]}, "by_band_in_r²SCAN_for_equal_paths": {"about": "The bands near the Fermi level, upwards in energy, but for those with next to no part. Two that a screw axis sticks together on a face of the zone count as one.", "bands": [{"percent_of_the_conductivity": 62.7, "part_of_the_mean_Hall_coefficient_1e-10_m3_C": 3.17}, {"percent_of_the_conductivity": 37.3, "part_of_the_mean_Hall_coefficient_1e-10_m3_C": -2.21}]}, "magnetoresistance": {"about": "The rise of the resistivity in a field, in % and to no finer than 0.001, for equal paths. It depends only on the field times the path. A mean is over fields and currents along x, y and z. These values have no lab check.", "transverse_mean": {"r²SCAN": {"100 T nm": 0.73, "1000 T nm": 25.0}, "PBEsol": {"100 T nm": 0.7, "1000 T nm": 24.0}, "LAK": {"100 T nm": 0.75, "1000 T nm": 25.0}, "HSE06": {"100 T nm": 0.76, "1000 T nm": 25.0}, "r²SCAN with spin–orbit coupling": {"100 T nm": 1.7, "1000 T nm": 33.0}}, "longitudinal_mean": {"r²SCAN": {"100 T nm": 0.15, "1000 T nm": 3.6}, "PBEsol": {"100 T nm": 0.14, "1000 T nm": 3.1}, "LAK": {"100 T nm": 0.16, "1000 T nm": 3.7}, "HSE06": {"100 T nm": 0.17, "1000 T nm": 4.1}, "r²SCAN with spin–orbit coupling": {"100 T nm": 0.16, "1000 T nm": 2.6}}}, "Fermi_surface": {"r²SCAN": {"rho_lambda_1e-16_ohm_m2": 19.0, "mean_speed_1e5_m_s": 5.64, "ballistic_conductance_1e15_S_m2": {"(001)": 0.399, "(110)": 0.388, "(111)": 0.401}}, "PBEsol": {"rho_lambda_1e-16_ohm_m2": 19.0, "mean_speed_1e5_m_s": 5.26, "ballistic_conductance_1e15_S_m2": {"(001)": 0.399, "(110)": 0.389, "(111)": 0.4}}, "LAK": {"rho_lambda_1e-16_ohm_m2": 19.0, "mean_speed_1e5_m_s": 5.83, "ballistic_conductance_1e15_S_m2": {"(001)": 0.399, "(110)": 0.388, "(111)": 0.4}}, "HSE06": {"rho_lambda_1e-16_ohm_m2": 18.9, "mean_speed_1e5_m_s": 6.46, "ballistic_conductance_1e15_S_m2": {"(001)": 0.399, "(110)": 0.389, "(111)": 0.403}}, "r²SCAN with spin–orbit coupling": {"rho_lambda_1e-16_ohm_m2": 19.4, "mean_speed_1e5_m_s": 5.54, "ballistic_conductance_1e15_S_m2": {"(001)": 0.389, "(110)": 0.379, "(111)": 0.392}}}, "at_0_K": {"Hall_coefficient_1e-10_m3_C": {"r²SCAN": {"equal_mean_free_paths": 0.606, "equal_relaxation_times": -0.54}}, "largest_change_of_a_component_with_finer_meshes_and_sheets_in_r²SCAN": {"equal_mean_free_paths": {"1e-10_m3_C": 0.005, "percent_of_the_largest_component": 0.9}, "equal_relaxation_times": {"1e-10_m3_C": 0.01, "percent_of_the_largest_component": 1.9}}}, "copper_calculated_likewise": {"Hall_coefficient_at_295_K_1e-10_m3_C": {"with_the_phonons'_scattering": {"r²SCAN": -0.399, "PBEsol": -0.389, "RPBE": -0.477}, "equal_mean_free_paths": {"r²SCAN": -0.357, "PBEsol": -0.358, "LAK": -0.35, "HSE06": -0.375}, "equal_relaxation_times": {"r²SCAN": -0.452, "PBEsol": -0.453, "LAK": -0.444, "HSE06": -0.472}}, "transverse_magnetoresistance_at_100_T_nm_percent": {"r²SCAN": 0.027, "PBEsol": 0.027, "LAK": 0.027, "HSE06": 0.028}}, "structure_in_r²SCAN": {"conventional_cell": {"lengths_A": [5.674, 5.674, 5.674], "angles_deg": [90.0, 90.0, 90.0]}, "primitive_vectors_A": [[5.674, 0.0, 0.0], [0.0, 5.674, 0.0], [0.0, 0.0, 5.674]], "fractional_sites": [["Zr", 0.1064, 0.1064, 0.1064], ["Zr", 0.3936, 0.8936, 0.6064], ["Zr", 0.8936, 0.6064, 0.3936], ["Zr", 0.6064, 0.3936, 0.8936], ["Sb", 0.4073, 0.4073, 0.4073], ["Sb", 0.0927, 0.5927, 0.9073], ["Sb", 0.5927, 0.9073, 0.0927], ["Sb", 0.9073, 0.0927, 0.5927]]}, "notes_on_the_results": {"doubts": ["In HSE06 the program warned of a possible lower state, with a gap or unpaired spins, though true metals can get that warning too. None was searched for.", "The mean Hall coefficient's sign depends on the scattering: r²SCAN's for equal paths is the opposite of that for equal times, and so may be wrong.", "In r²SCAN its bands' parts of the mean Hall coefficient for equal paths nearly cancel, so unequal scattering could change even its sign."]}, "run_times": ["r²SCAN relaxation of the crystal, with a search for lower electronic states, in our DFT code (8 atoms): 97 s on 32 vCPUs (AMD EPYC 9755).", "r²SCAN Fermi sheets at 295 K, with their orbits in a magnetic field, in our DFT code (8 atoms): 86 s on 16 vCPUs (AMD EPYC 9755).", "r²SCAN Fermi sheets at 0 K, with their orbits in a magnetic field, in our DFT code, 2 runs (8 atoms): 14 to 20 s each on 16 vCPUs (AMD EPYC).", "PBEsol Fermi sheets at 295 K, with their orbits in a magnetic field, in our DFT code (8 atoms): 45 s on 16 vCPUs (Intel Xeon).", "LAK Fermi sheets at 295 K, with their orbits in a magnetic field, in our DFT code (8 atoms): 55 s on 16 vCPUs (Intel Xeon).", "HSE06 Fermi sheets at 295 K, with their orbits in a magnetic field, in our DFT code (8 atoms): 52 s on 16 vCPUs (AMD EPYC).", "r²SCAN with spin–orbit coupling Fermi sheets at 295 K, with their orbits in a magnetic field, in our DFT code, in which at least one calculation stopped for want of memory: 247 s on 16 vCPUs (Intel Xeon).", "r²SCAN with spin–orbit coupling Fermi sheets at 295 K, with their orbits in a magnetic field, in our DFT code (8 atoms): 39 s on 16 vCPUs (AMD EPYC).", "r²SCAN with spin–orbit coupling Fermi sheets at 295 K, for the sum over their triangles, in our DFT code, 2 runs (8 atoms): 115 to 594 s each on 16 vCPUs (Intel Xeon)."]}